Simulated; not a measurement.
{"formula": "Ho2BiO2", "space_group": "I4/mmm", "property": "plasma frequency and Fermi velocity", "method": {"name": "r²SCAN", "program": "Our DFT code and BoltzTraP2 26.3.1", "known_error": "In our tests on 28 metals, its plasma frequencies missed the measured ones by 13% in the median and were mostly too high, most of all in the magnets Fe and FeSn, at 1.7 and 2.6 times the measured."}, "notes": ["BoltzTraP2 interpolated the bands from 3562 irreducible k-points. The sums over the Fermi surface are at 300 K, without spin–orbit coupling. The plasma frequency is Drude's, unscreened. All electrons are taken to have one mean free path λ, which isn't calculated. Correlations that make electrons heavier are left out.", "The remaining notes are on the crystal's structure and ground state.", "Ho is calculated as trivalent, with its 4f electrons held in the core, so their moment and levels are left out. Its PAW file is pslibrary's, regenerated with an added f projector that was set by agreement with VASP.", "The ground state's values with spin–orbit coupling are our DFT code's without it, plus the changes that VASP finds in r²SCAN, since our DFT code can't add it with our PAW files that hold 4f electrons in the core."], "values": {"plasma_frequency_eV": 4.88, "rms_fermi_velocity_1e5_m_per_s": 12.6, "resistivity_times_mean_free_path_1e-16_ohm_m2": 26.0, "lowest_plasma_frequency_eV": 0.28, "highest_plasma_frequency_eV": 5.98, "resistivity_times_mean_free_path_along_best_axis_1e-16_ohm_m2": 17.3, "resistivity_times_mean_free_path_along_worst_axis_1e-16_ohm_m2": null}, "structure": {"cell": {"a": 3.838, "c": 13.393}, "sites": [["Ho", "4e", 0, 0, 0.3315], ["Bi", "2a", 0, 0, 0], ["O", "4d", 0, 0.5, 0.25]], "relaxed_in": "r²SCAN", "starting_structure": "a calculated one from the Materials Project"}, "ground_state": {"method": "r²SCAN", "program": "our DFT code", "energy_above_hull_meV_per_atom": 0, "magnetic_order_without_4f_moments": "none"}, "notes_on_the_results": {"notes": ["The plasma frequency is 5.98 eV in the ab plane and 0.28 along c, with a root mean square of 4.88.", "The resistivity times λ is 17.3 × 10⁻¹⁶ Ω m² in the ab plane and 7600 along c, with a harmonic mean of 26.0. A product of over 999 isn't given as a value, since it is only rough, and the k-mesh's noise can make it far too low."]}, "run_times": {"this_property": ["Our DFT code, r²SCAN single point with band energies, 6 runs (5 atoms, 400 k-points): from 9 s (bands at 87 k-points) to 20 s (bands at 320 k-points) on 4 vCPUs (AMD EPYC), summing to 81 s.", "Our DFT code, r²SCAN single point with band energies, 4 runs (5 atoms, 400 k-points): from 6 s (bands at 525 k-points) to 19 s (bands at 1,781 k-points) on 16 vCPUs (AMD EPYC), summing to 54 s.", "BoltzTraP2, band interpolation and Boltzmann transport, 4 runs (5 atoms, 2 bands): from 5 s (87 irreducible k-points) to 16 s (1,368 irreducible k-points) on 4 vCPUs (Intel Xeon), summing to 32 s.", "BoltzTraP2, band interpolation and Boltzmann transport (5 atoms, 2 bands, 3,562 irreducible k-points): 1.8 min on 32 vCPUs (AMD EPYC).", "Together these used 78 vCPU-minutes."]}}